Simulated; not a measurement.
{"formula": "Co2PdPtSi2", "space_group": "P4mm", "property": "orbital make-up of the electronic states", "method": {"name": "r²SCAN, with Löwdin's projections of the states", "program": "our DFT code", "known_error": "In our tests on 61 crystals, our DFT code and VASP agreed within 0.05 eV on a centre and 1 point on a share nine times in ten, but another choice of orbitals often changes a share by 10 to 60% of itself, and typically moves a centre by 0.1 eV, or by 0.3 for an early metal's d and 0.7 for a metal's p."}, "notes": ["Our DFT code projects the states on free atoms' orbitals, made orthogonal by Löwdin's method, and our own script averages over energy, so counts and shares are approximate.", "A shell's centre is the mean energy of the middle 80% of its filled states, over all its element's atoms, and its marks are the means around their 10% and 90% points. Its count includes its share of the bonds, so a formally empty shell has one too.", "Energies are from the Fermi level, and states are counted down to −12 eV, or −17 for Si 3p. A shell may have gaps between its marks, so its centre is a mean and needn't be a level. Weight in a distant band can pull a mark far out, and the centre too.", "Densities of states are of both spins, and are converged to about 5%, except beside narrow peaks and in dips. Those at the Fermi level are averaged over about 0.1 eV, so beside a steep edge they take in its tail.", "The rest of the states lies in shells that aren't named, such as most elements' outer s, or in no orbital, as between the atoms. Most metals' empty p shells aren't projected on, so their neighbours' counts and shares take in part of that weight.", "These states are calculated without spin–orbit coupling, which would split Pt 5d.", "The remaining notes are on the crystal's structure and ground state.", "r²SCAN puts the magnetic metals Cr, Fe and Co too low in energy beside many of their compounds, so one that has been made can seem unstable, most of all where that element is among its competing phases."], "caution": "The crystal's structure or ground state is in some doubt; see the notes after the results.", "values": {"filled_shells": {"Co 3d": {"electrons_per_atom": 8.0, "centre_eV": -1.68, "lower_mark_eV": -4.2, "upper_mark_eV": -0.3}, "Pd 4d": {"electrons_per_atom": 9.3, "centre_eV": -3.65, "lower_mark_eV": -5.8, "upper_mark_eV": -1.7}, "Pt 5d": {"electrons_per_atom": 9.0, "centre_eV": -3.85, "lower_mark_eV": -6.2, "upper_mark_eV": -1.5}, "Si 3p": {"electrons_per_atom": 2.9, "centre_eV": -4.55, "lower_mark_eV": -7.0, "upper_mark_eV": -1.5}}, "states_at_the_fermi_level_per_eV_per_atom": 0.64, "mean_states_per_eV_per_atom_in_ranges_from_the_fermi_level": {"−1.5 to 0 eV": 1.22, "−0.3 to 0 eV": 0.94, "0 to 0.3 eV": 0.52, "0 to 1.5 eV": 0.28}, "shares_at_the_fermi_level_percent": {"Co 3d": 71, "Pt 5d": 7, "Si 3p": 7, "Pd 4d": 7, "the rest": 8}, "states_at_the_fermi_level_per_eV_per_atom_of_its_element": {"Co 3d": 1.35, "Pd 4d": 0.26, "Pt 5d": 0.29, "Si 3p": 0.14}}, "structure": {"cell": {"a": 3.552, "c": 5.963}, "sites": [["Co", "2c", 0.5, 0, 0], ["Pd", "1a", 0, 0, 0.3694], ["Pt", "1b", 0.5, 0.5, 0.6348], ["Si", "1a", 0, 0, 0.7665], ["Si", "1b", 0.5, 0.5, 0.2343]], "relaxed_in": "r²SCAN", "starting_structure": "a calculated one from the Open Quantum Materials Database"}, "ground_state": {"method": "r²SCAN", "program": "our DFT code", "energy_above_hull_meV_per_atom": 74, "magnetic_order": "ferromagnetic", "kind_of_order_is_decided_in_this_method": false}, "notes_on_the_results": {"notes": ["Within 1.5 eV of the Fermi level the density of states, per eV and atom and averaged over about 0.1 eV, is highest (1.51) at −0.40 eV. It stays above half of that from −1.43 to −0.08 eV. Within 1.5 eV of the Fermi level it is lowest (0.12) at +0.95 eV.", "The remaining notes are on the crystal's structure and ground state.", "The magnetic order is undecided, since the lowest states are too close to rank with confidence. DFT often gives a metal weak moments that the real one lacks, so this one's may not be real."]}, "run_times": {"this_property": ["Our DFT code, r²SCAN single point with density of states, 3 runs (6 atoms, 3,971-point k-mesh for the density of states, spin-polarised): from 59 s to 1.9 min (both of those: 600 k-points) on 16 vCPUs (Intel Xeon), summing to 4.5 min."]}}